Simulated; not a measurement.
{"formula": "Y3GaS", "space_group": "Cmcm", "property": "surface energy and work function", "of": {"face": "(1 3 0)", "termination": "YGa, with 2 Y at 0.43 Å beneath it as cut"}, "method": {"name": "r²SCAN+rVV10 on a slab", "program": "dft", "known_error": "In our r²SCAN tests on four faces of Fe and Ni, work functions were 0.25 to 1.0 eV too low, and Fe's mean surface energy matched measurement; other magnets' are untested."}, "notes": ["The slab was started in the crystal's magnetic order, and no other was tried at the face.", "The surface stress is rough: in our test on one face of a metal, it went from 0.8 to 1.9 N/m with the mesh and the thickness.", "The cut breaks 6.9 Y–Ga (2.97 to 3.05 Å), 4.6 Y–S (2.73 Å) and 2.3 Y–Y (3.63 Å) bonds per nm², for the two new faces together.", "The slab is bare and stoichiometric. A learned potential (PET-OMat) chose its cut and starting positions, from which r²SCAN+rVV10 relaxed it. A reconstruction may have been missed, and no other thickness was tried."], "caution": "The crystal's structure or ground state is in some doubt; see the notes after the results.", "structure": {"cell": {"a": 3.901, "b": 12.74, "c": 9.992}, "sites": [["Y", "4c", 0, 0.0711, 0.25], ["Y", "8f", 0, 0.3589, 0.0641], ["Ga", "4c", 0, 0.7467, 0.25], ["S", "4a", 0, 0, 0]], "relaxed_in": "r²SCAN+rVV10", "starting_structure": "a guess, made by putting other elements into another crystal's structure, and relaxing or resizing it with learned potentials", "slab": {"atoms": 40, "thickness_A": 11.5, "surface_cell": {"a": 8.65, "b": 9.99, "gamma": 90.0}}}, "values": {"surface_energy_J_per_m2": 1.07, "work_function_eV": 3.33, "tensile_surface_stress_averaged_over_directions_N_per_m": 1.0, "outer_atoms_move_out_from_slab_middle_A": {"Y": -0.26, "Ga": -0.22}}, "ground_state": {"method": "r²SCAN+rVV10", "program": "dft", "energy_above_hull_meV_per_atom": 9, "magnetic_order": "ferromagnetic"}, "notes_on_the_results": {"notes": ["The remaining notes are on the crystal's structure and ground state.", "DFT often gives a metal weak moments that the real one lacks, so this one's may not be real."]}, "run_times": {"this_property": ["The learned potential PET-OMat, first guess at the structure, which DFT may not use (10 atoms): 14 s on 4 vCPUs (AMD EPYC).", "The learned potential PET-OMat, screening and relaxations of candidate slabs, 3 runs (at most 96 atoms): from 31 s (1 face) to 3.1 min (13 faces) on 16 vCPUs (AMD EPYC), summing to 4.2 min.", "r²SCAN+rVV10 relaxation in a fixed cell, 4 runs (spin-polarised, cell with vacuum): from 2.7 min (40 atoms, 30 k-points, 4 steps) to 5.3 min (40 atoms, 20 k-points, 6 steps) on 16 vCPUs, summing to 17 min.", "r²SCAN+rVV10 single point, 8 runs (spin-polarised): from 57 s (10 atoms, 1,372 k-points) to 5.4 min (60 atoms, 30 k-points, cell with vacuum) on 16 vCPUs, summing to 27 min.", "Together these used 13 vCPU-hours.", "These runs were for 4 cuts of its faces together."]}}